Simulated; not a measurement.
{"formula": "Li2CdFeF6", "space_group": "P1", "property": "band gap", "method": {"name": "HSE06, without phonons or spin–orbit coupling", "program": "dft", "known_error": "In our tests on 44 magnetic insulators of 3d metals, HSE06 missed the measured gap, mostly an edge of absorption, by 0.7 eV on average, and was usually too wide."}, "notes": ["The least direct gap is taken within one spin.", "Excitations within a partly filled d shell can absorb light far below this gap.", "Coordinates of k are in the reciprocal axes of the conventional cell.", "The remaining notes are on the crystal's structure and ground state.", "r²SCAN+U can choose the wrong magnetic order, or give one to a crystal that really has none."], "caution": "The crystal's structure or ground state is in some doubt; see the notes after the results.", "values": {"band_gap_eV": 2.63, "gap_type": "between opposite spins", "valence_top_at": "zone-boundary point k = (0, 0, 0.5)", "conduction_bottom_at": "Γ", "least_direct_gap_eV": 2.79, "least_direct_gap_at": "Γ", "sizes_of_the_largest_moments_within_atomic_spheres_μB": {"Fe": 3.44}}, "structure": {"cell": {"a": 5.226, "b": 5.264, "c": 5.559, "alpha": 62.1, "beta": 63.01, "gamma": 60.52}, "sites": [["Li", "1a", 0, 0, 0], ["Li", "1a", 0.4985, 0.5221, 0.4835], ["Cd", "1a", 0.7809, 0.7993, 0.6374], ["Fe", "1a", 0.2883, 0.3081, 0.1146], ["F", "1a", 0.1087, 0.3629, 0.826], ["F", "1a", 0.2074, 0.8929, 0.3007], ["F", "1a", 0.3462, 0.7262, 0.8064], ["F", "1a", 0.568, 0.2417, 0.3067], ["F", "1a", 0.7049, 0.1316, 0.8126], ["F", "1a", 0.8702, 0.6094, 0.3008]], "relaxed_in": "r²SCAN+U (U = 2.5 eV on Fe)", "starting_structure": "a calculated one from the Alexandria database"}, "ground_state": {"method": "r²SCAN+U", "program": "dft", "energy_above_hull_meV_per_atom": 43, "band_gap_eV": 1.95, "magnetic_order": "ferromagnetic", "kind_of_order_is_decided_in_this_method": false}, "notes_on_the_results": {"notes": ["The valence top is in the minority spin, and the conduction bottom in the other.", "The remaining notes are on the crystal's structure and ground state.", "The magnetic order is undecided, since the lowest states are too close to rank with confidence.", "The gap depends on the order: in r²SCAN+U and on the same k-points, another state, with opposed spins and no net moment, has a gap that is 0.09 eV wider."]}, "run_times": {"this_property": ["HSE06 single point (10 atoms, 4×4×4 k-mesh, spin-polarised): 35 s on 16 vCPUs (Intel Xeon)."]}}